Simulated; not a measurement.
{"formula": "PuICl6", "space_group": "C2/m", "property": "band gap", "method": {"name": "HSE06, without phonons or spin–orbit coupling", "program": "dft", "known_error": "We have no test on such magnets, and in our tests on four magnetic dioxides of actinides HSE06 missed the measured gap by 0.3 eV on average."}, "notes": ["Whether the gap is direct is judged in the zone of the magnetic cell, which is twice as large as the crystal's primitive cell and folds its bands.", "HSE06 with spin–orbit coupling isn't set up here for magnets.", "Spin–orbit coupling, which is left out, splits a partly filled f shell, and may change this gap markedly.", "The remaining notes are on the crystal's structure and ground state.", "A partly filled 5f shell has several states in r²SCAN, and a calculation can end in one that is up to 0.1 eV per atom above the lowest, with another gap and another ranking of the magnetic orders.", "r²SCAN puts the filled 5f levels of plutonium too high and the empty ones too low, so the real gap may be much wider than r²SCAN's, as it was by 1.5 to 2 eV in our tests of three dioxides.", "The ground state's band edges weren't searched for again with spin–orbit coupling, so its gap with that may be too wide. The ground state's two gaps alone don't show whether spin–orbit coupling has inverted the bands.", "r²SCAN+rVV10 can choose the wrong magnetic order, or give one to a crystal that really has none."], "caution": "The crystal's structure or ground state is in some doubt; see the notes after the results.", "values": {"band_gap_eV": 0.79, "gap_type": "direct", "least_direct_gap_eV": 0.79, "band_gap_with_spin_orbit_eV": null}, "structure": {"cell": {"a": 15.474, "b": 9.38, "c": 10.914, "beta": 133.71}, "sites": [["Pu", "4e", 0.25, 0.25, 0], ["I", "4f", 0.25, 0.25, 0.5], ["Cl", "4i", 0.1486, 0, 0.4089], ["Cl", "4i", 0.2276, 0, 0.0905], ["Cl", "8j", 0.0672, 0.3186, 0.9305], ["Cl", "8j", 0.1265, 0.1793, 0.7033]], "relaxed_in": "r²SCAN+rVV10", "starting_structure": "a calculated one from the Alexandria database"}, "ground_state": {"method": "r²SCAN+rVV10", "program": "dft", "energy_above_hull_meV_per_atom": 173, "band_gap_eV": 0.17, "band_gap_with_spin_orbit_eV": 0.14, "magnetic_order": "antiferromagnetic"}, "notes_on_the_results": {"notes": ["The remaining notes are on the crystal's structure and ground state.", "The crystal's relaxation moved far from the starting structure.", "The ground state's moments on plutonium are the spins alone, without the orbital moments that spin–orbit coupling brings. The real moments on plutonium, and their order, may be quite different, or they may vanish."]}, "run_times": {"this_property": ["HSE06 single point with band energies, 3 runs (32 atoms, 4 k-points, spin-polarised): from 28 min to 50 min (both of those: bands at 4 k-points) on 32 vCPUs (Intel Xeon), summing to 1.9 h.", "PBEsol+U single point, 2 runs (32 atoms, 3 k-points, spin-polarised): 2.2 to 2.4 min each on 4 vCPUs (Intel Xeon).", "PBEsol+U single point (32 atoms, 3 k-points, spin-polarised): 99 s on 16 vCPUs (Intel Xeon).", "PBEsol+U search for the lowest filling of the orbitals (32 atoms, 3 k-points, spin-polarised, light settings): 9.1 min on 4 vCPUs (Intel Xeon).", "Together these used 63 vCPU-hours."]}}